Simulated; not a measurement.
{"formula": "Rb2Rh2NpS6", "space_group": "C2/m", "property": "Mössbauer parameters", "of": {"nucleus": "237Np"}, "method": {"name": "r²SCAN", "program": "dft", "known_error": "In our tests its isomer shifts missed 6 measured ones by 6 mm/s on average, of a range of 92."}, "notes": ["The parameters are for atoms at rest. They are calculated with harder PAW data than usual. Velocities are for the γ ray of 59.54 keV. The coupling is eQVzz, for the ground level's tabulated quadrupole moment Q of +3886 mb (Stone, IAEA, INDC(NDS)-0833, 2021).", "The isomer shift is against NpAl₂, from the density at the nucleus by a straight line that is fitted to the measured shifts of 6 sites. So few sites, of which only one is in a metal, make the known error itself unsure. The one of Np(VI) was missed by 16 mm/s when it was left out of the fit. We haven't compared this nucleus's calculated couplings with measured ones.", "Spin–orbit coupling is left out, which can move the gradients at and beside Np. In our tests it moved some heavy elements' by next to nothing, and Bi's in Bi₂Se₃ by over half.", "The gradients are those of the magnetic state, whose order, uneven filling of the orbitals or slight distortion can give a site a gradient or an asymmetry that the structure's symmetry forbids.", "The remaining notes are on the crystal's structure and ground state.", "A partly filled 5f shell has several states in r²SCAN, and a calculation can end in one that is up to 0.1 eV per atom above the lowest, with another gap and another ranking of the magnetic orders.", "The ground state's moments on neptunium are the spins alone, without the orbital moments that spin–orbit coupling brings. The real moments on neptunium, and their order, may be quite different, or they may vanish.", "r²SCAN puts the filled 5f levels of neptunium too high and the empty ones too low, so the real gap may be much wider than r²SCAN's.", "r²SCAN can choose the wrong magnetic order, or give one to a crystal that really has none."], "structure": {"cell": {"a": 6.195, "b": 10.955, "c": 8.106, "beta": 103.62}, "sites": [["Rb", "4g", 0, 0.1599, 0], ["Rh", "4h", 0, 0.3339, 0.5], ["Np", "2c", 0, 0, 0.5], ["S", "4i", 0.3162, 0, 0.3226], ["S", "8j", 0.2353, 0.1835, 0.6739]], "relaxed_in": "r²SCAN", "starting_structure": "a calculated one from the Alexandria database"}, "values": {"sites": {"Np": {"isomer_shift_mm_per_s": -5, "quadrupole_coupling_mm_per_s": null}}}, "ground_state": {"method": "r²SCAN", "program": "dft", "energy_above_hull_meV_per_atom": null, "magnetic_order": "antiferromagnetic"}, "notes_on_the_results": {"notes": ["At Np the calculation gives a quadrupole coupling eQVzz of +35.70 mm/s, from Vzz = +18.2 at 57° to its shortest bond (to S) and η = 0.17, with Vzz in 10²¹ V/m².", "No quadrupole coupling is given as a value, since the f shell may be partly filled, and this calculation can't be relied on for which of its orbitals are filled.", "No hyperfine field is given, since at Np it usually comes mostly from the 5f electrons' orbital moment, which needs spin–orbit coupling.", "The remaining notes are on the crystal's structure and ground state.", "The f electrons can settle in several states here, and a plain start needn't reach the lowest. So after a first relaxation and search of the magnetic orders, the DFT code searched for it, on coarse settings and with no symmetry imposed. The r²SCAN structure and order were then found again, starting from that search's orbitals. A lower state may still exist, as in a larger cell. The crystal isn't compared with competing phases, since their orbitals weren't searched in that way. The ground state wasn't run with spin–orbit coupling, since such a run can't be started from chosen orbitals here."]}, "run_times": {"this_property": ["r²SCAN single point with electric field gradients (22 atoms, 75 k-points, spin-polarised, 800 eV cutoff): 8.3 min on 16 vCPUs (Intel Xeon)."]}}